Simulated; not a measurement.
{"formula": "ZrSiO4", "space_group": "I4_1/amd", "property": "the electronic and static permittivities, Born charges and optical vibrations at Γ", "method": {"name": "the dielectric response, starting from the crystal as relaxed in r²SCAN+D3", "program": "our DFT code", "run_in": "r²SCAN+D3", "as_run": ["Our DFT code calculated the response to a field and the vibrations at Γ by perturbation theory in r²SCAN+D3, for the relaxed crystal."], "by_quantity": ["birefringence: r²SCAN+D3, of the electrons alone, at long wavelengths; in size", "refractive index: r²SCAN+D3, of the electrons alone, at long wavelengths"], "in_general": "Perturbation theory gives the electronic permittivity and, except in most magnets, the Born charges. Where it can't take the ground state's functional, another stands in. Harmonic vibrations give the ions' part. Against measurements, r²SCAN's electronic permittivity was typically 5% off (HSE06's 2%), at worst 31% high or 66% low, and the top frequency 3%. Across 120 crystals, r²SCAN's static permittivity was typically 4% off below 20, and 21% above. Our DFT code gives the electrons' response and force constants. A repeat uses VASP. Our own scripts take slopes where runs give only forces or Berry phases, impose symmetry and sum rules, find the modes, and apply Gonze and Lee's formulas."}, "notes": ["Our DFT code calculated the response to a field and the vibrations at Γ by perturbation theory in r²SCAN+D3, for the relaxed crystal."], "values": {"electronic_permittivity": 3.87, "static_permittivity": 12.2, "refractive_index": 1.967, "birefringence": 0.05, "lowest_optical_vibration_at_Γ_in_cm⁻¹": 132, "highest_vibration_at_Γ_without_the_longitudinal_shift_in_cm⁻¹": 1020, "highest_vibration_at_Γ_with_the_longitudinal_shift_in_cm⁻¹": 1108}, "structure": {"origin_choice": 2, "cell": {"a": 6.607, "c": 5.98}, "sites": [["Zr", "4a", 0, 0.75, 0.125], ["Si", "4b", 0, 0.25, 0.375], ["O", "16h", 0, 0.0658, 0.1959]], "relaxed_in": "r²SCAN+D3", "starting_structure": "a measured one from the Crystallography Open Database"}, "notes_on_the_results": {"notes": ["Electronic permittivity ε∞, with the ions held: 3.80 in the plane of a and b and 4.00 along c, with a mean of 3.87. Well below the gap and above the vibrations, the mean gives a refractive index of 1.967, and the birefringence is 0.050, with the higher index for a field along c.", "Born charges in e, as means over directions: Zr +5.17, Si +3.62 (principal values +3.23, +3.23 and +4.40), O −2.20 (principal values −3.23, −2.20 and −1.16).", "Static permittivity, with the ions free and the cell held: 12.4 in the plane of a and b and 11.7 along c, with a mean of 12.2. Of the 8.29 that the ions add to the mean, 4.29 comes from the vibration at 275 cm⁻¹ (kinetic energy 47% O and 46% Zr), 2.14 from that at 331 cm⁻¹ (55% O and 43% Zr) and 0.86 from that at 876 cm⁻¹ (63% O and 37% Si). The polar vibrations' mean frequency, weighted by what each adds and taken over inverse squares, is 318 cm⁻¹.", "Optical vibrations at Γ, without the longitudinal shift, run from 132 to 1020 cm⁻¹, and number 33. The lowest one's kinetic energy is 100% O, and the highest one's 65% O and 35% Si. With the field that a long polar wave brings, the highest frequency in any direction is 1108 cm⁻¹, and that vibration's kinetic energy is 53% O and 46% Si."]}, "run_times": {"this_calculation": ["Our DFT code, r²SCAN+D3 DFPT Γ-point phonons, permittivity and Born charges with their ground state (12 atoms, 4×4×4 k-mesh): 4.3 min on 16 vCPUs (Intel Xeon)."]}}